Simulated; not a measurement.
{"formula": "Y5CoZn4", "space_group": "P4/mmm", "property": "magnetic moments under pressure", "method": {"name": "r²SCAN, from cells of slightly less and more volume with the shape and atoms relaxed, at 0 K", "program": "dft", "known_error": "In our tests of r²SCAN on three strongly magnetic metals, the net moment's fall with pressure was within 12% of the measured one in two of them, but three times too small in YFe₂, and in 29 crystals whose d ln m/d ln V was 1 or more, another meta-GGA found no magnetic order in half, and typically differed by a factor of two in the rest."}, "notes": ["The remaining notes are on the crystal's structure and ground state.", "r²SCAN can give a metal moments that are too large, or that the real one lacks, and can choose the wrong order."], "caution": "The crystal's structure or ground state is in some doubt; see the notes after the results.", "values": {"log_moment_slope_with_log_volume": 0.94, "hydrostatic_bulk_modulus_GPa": 66.6}, "structure": {"cell": {"a": 3.526, "c": 17.733}, "sites": [["Y", "1a", 0, 0, 0], ["Y", "2g", 0, 0, 0.2029], ["Y", "2g", 0, 0, 0.4079], ["Co", "1d", 0.5, 0.5, 0.5], ["Zn", "2h", 0.5, 0.5, 0.1015], ["Zn", "2h", 0.5, 0.5, 0.3046]], "relaxed_in": "r²SCAN", "starting_structure": "a calculated one from the Alexandria database"}, "ground_state": {"method": "r²SCAN", "program": "dft", "energy_above_hull_meV_per_atom": 0, "magnetic_order": "antiferromagnetic", "kind_of_order_is_decided_in_this_method": false}, "notes_on_the_results": {"notes": ["With 2% less and more volume (steps of 0.02 in ln V), and the shape and atoms relaxed, in the same magnetic order, the pressure changes by +1.38 and −1.28 GPa, which is a bulk modulus of 66.6 GPa. Each 1% of volume changes a by 0.33% and c by 0.35%.", "The integral of the spin density's size, which is 0.28 μB per atom, changes by −1.93% when squeezed and by +1.82% when stretched, so d ln m/d ln V is 0.94.", "The remaining notes are on the crystal's structure and ground state.", "The magnetic order is undecided, since the lowest states are too close to rank with confidence."]}, "run_times": {"this_property": ["r²SCAN relaxation in a fixed cell, 5 runs (20 atoms, 196 k-points, spin-polarised): from 62 s (1 step) to 1.9 min (3 steps) on 16 vCPUs (AMD EPYC), summing to 7.1 min."]}}